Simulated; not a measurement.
{"material": "amorphous Ca₂Sc₂O₅ on 4H-SiC", "family": "amorphous insulators on GaN and silicon carbide", "design": {"channel": "4H-SiC", "host": "Ca", "guest": "Sc", "share": 0.5, "nitrogen": 0}, "what": "one periodic stack of amorphous Ca₂Sc₂O₅ and 4H-SiC(0001), with two interfaces", "formula": "Ca22Sc22C120H24O67Si120", "method": "Quenched from the melt with the learned potential PET-MAD, and partly relaxed in r²SCAN with the channel's inner planes held. The barriers use this stack's line-up, HSE06 edges for the channel, and dielectric-dependent PBE0 edges for the vibrating glass. The channel is two mirrored halves, whose backs are capped with hydrogen and face each other across a gap.", "check_against_measurements": {"summary": "Barriers for holes were compared with 18 photoemission values from three groups, mostly of simple oxides on GaN. A change of insulator within one group's values was 0.63 eV off, against 1.03 eV for predicting no change, but among the metal oxides alone it was hardly better than predicting no change. Barriers for electrons failed the same check (1.6 eV off, no better than no change), and oxynitrides, the interface's own dipole and the other properties are unchecked.", "properties": {"barrier for holes": {"bar": "missed, with an error in a change of 0.63 eV, where 0.5 was allowed and predicting no change gives 1.03", "least_change_taken_as_resolved": "0.65 eV"}}, "failed": {"barrier for electrons": "an error in a change of 1.63 eV, against a bar of 0.50 and 1.60 for predicting no change"}}, "known_limit": "Against 12 measured cases on GaN and SiC, ten of this method's conduction edges were within about 0.8 eV, as often high as low. MgO's was about 3 eV too low, and that of an oxide of Al and Ti 1.5 eV too high. So a change in the barrier for electrons between insulators was no better than predicting none.", "caveats": ["By our own rule, a cell is partly crystallised if its cations' strongest Bragg peak is over half a perfect crystal's. Glassy ones have 0.15 to 0.4 of it, and some lie between.", "The hybrid's gaps of these glasses can miss those of real films by about 2 eV either way. Silica's is 9.9 eV against a measured 8.9 (Afanas'ev and Stesmans, 2000), and MgO's barriers on GaN are 2.3 eV for holes and 0.1 for electrons, against a measured 1.2 and 2.8 (Supardan and colleagues, 2019)."], "quench_ps": 13.8, "partly_crystallised": false, "strongest_bragg_peak_of_the_cations": 0.227, "barriers_ev": {"electrons": 0.709, "holes": 1.804}, "r2scan_gap_at_one_k_point_ev": 1.793, "largest_force_left_ev_angstrom": 0.056, "structure_from_learned_potential": {"lattice_angstrom": [[9.228, 5.328, 0.0], [-9.228, 5.328, 0.0], [0.0, 0.0, 47.412]], "sites_fractional": [["Si", 0.9982, 0.5021, 0.5787], ["Si", 0.1662, 0.8384, 0.5787], ["Si", 0.9987, 0.0019, 0.5787], ["Si", 0.1663, 0.3387, 0.578], ["Si", 0.3333, 0.6701, 0.5787], ["Si", 0.3345, 0.1705, 0.5776], ["Si", 0.4997, 0.5028, 0.5793], ["Si", 0.6661, 0.8363, 0.5782], ["Si", 0.4996, 0.0028, 0.5778], ["Si", 0.668, 0.3358, 0.5769], ["Si", 0.8336, 0.67, 0.5796], ["Si", 0.8334, 0.1705, 0.5779], ["C", 0.1666, 0.6703, 0.5659], ["C", 0.333, 0.0023, 0.5647], ["C", 0.1653, 0.1694, 0.5654], ["C", 0.3343, 0.5039, 0.5652], ["C", 0.4997, 0.8353, 0.5651], ["C", 0.5002, 0.3376, 0.5649], ["C", 0.6667, 0.6691, 0.5658], ["C", 0.8328, 0.0021, 0.5652], ["C", 0.6664, 0.1674, 0.5644], ["C", 0.8345, 0.5052, 0.5649], ["C", 0.9993, 0.8359, 0.5654], ["C", 0.9994, 0.3365, 0.5647], ["Si", 0.1666, 0.6673, 0.5254], ["Si", 0.3331, 0.0002, 0.5249], ["Si", 0.1661, 0.1669, 0.5252], ["Si", 0.3337, 0.5008, 0.5252], ["Si", 0.4998, 0.8334, 0.525], ["Si", 0.4999, 0.3344, 0.525], ["Si", 0.6666, 0.6668, 0.5254], ["Si", 0.8333, 0.0002, 0.5251], ["Si", 0.6665, 0.1665, 0.5248], ["Si", 0.8338, 0.5014, 0.5251], ["Si", 0.9997, 0.8335, 0.5253], ["Si", 0.9998, 0.3339, 0.525], ["C", 0.1667, 0.5, 0.5117], ["C", 0.3333, 0.8333, 0.5117], ["C", 0.1667, 1.0, 0.5117], ["C", 0.3333, 0.3333, 0.5117], ["C", 0.5, 0.6667, 0.5117], ["C", 0.5, 0.1667, 0.5117], ["C", 0.6667, 0.5, 0.5117], ["C", 0.8333, 0.8333, 0.5117], ["C", 0.6667, 1.0, 0.5117], ["C", 0.8333, 0.3333, 0.5117], ["C", 0.0, 0.6667, 0.5117], ["C", 0.0, 0.1667, 0.5117], ["Si", 0.1667, 0.5, 0.4718], ["Si", 0.3333, 0.8333, 0.4718], ["Si", 0.1667, 1.0, 0.4718], ["Si", 0.3333, 0.3333, 0.4718], ["Si", 0.5, 0.6667, 0.4718], ["Si", 0.5, 0.1667, 0.4718], ["Si", 0.6667, 0.5, 0.4718], ["Si", 0.8333, 0.8333, 0.4718], ["Si", 0.6667, 1.0, 0.4718], ["Si", 0.8333, 0.3333, 0.4718], ["Si", 0.0, 0.6667, 0.4718], ["Si", 0.0, 0.1667, 0.4718], ["C", 0.1667, 0.6667, 0.4585], ["C", 0.3333, 0.0, 0.4585], ["C", 0.1667, 0.1667, 0.4585], ["C", 0.3333, 0.5, 0.4585], ["C", 0.5, 0.8333, 0.4585], ["C", 0.5, 0.3333, 0.4585], ["C", 0.6667, 0.6667, 0.4585], ["C", 0.8333, 0.0, 0.4585], ["C", 0.6667, 0.1667, 0.4585], ["C", 0.8333, 0.5, 0.4585], ["C", 0.0, 0.8333, 0.4585], ["C", 0.0, 0.3333, 0.4585], ["Si", 0.1667, 0.6667, 0.4187], ["Si", 0.3333, 0.0, 0.4187], ["Si", 0.1667, 0.1667, 0.4187], ["Si", 0.3333, 0.5, 0.4187], ["Si", 0.5, 0.8333, 0.4187], ["Si", 0.5, 0.3333, 0.4187], ["Si", 0.6667, 0.6667, 0.4187], ["Si", 0.8333, 0.0, 0.4187], ["Si", 0.6667, 0.1667, 0.4187], ["Si", 0.8333, 0.5, 0.4187], ["Si", 0.0, 0.8333, 0.4187], ["Si", 0.0, 0.3333, 0.4187], ["C", 1.0, 0.5, 0.4055], ["C", 0.1667, 0.8333, 0.4055], ["C", 0.0, 0.0, 0.4055], ["C", 0.1667, 0.3333, 0.4055], ["C", 0.3333, 0.6667, 0.4055], ["C", 0.3333, 0.1667, 0.4055], ["C", 0.5, 0.5, 0.4055], ["C", 0.6667, 0.8333, 0.4055], ["C", 0.5, 1.0, 0.4055], ["C", 0.6667, 0.3333, 0.4055], ["C", 0.8333, 0.6667, 0.4055], ["C", 0.8333, 0.1667, 0.4055], ["Si", 1.0, 0.5, 0.3656], ["Si", 0.1667, 0.8333, 0.3656], ["Si", 0.0, 0.0, 0.3656], ["Si", 0.1667, 0.3333, 0.3656], ["Si", 0.3333, 0.6667, 0.3656], ["Si", 0.3333, 0.1667, 0.3656], ["Si", 0.5, 0.5, 0.3656], ["Si", 0.6667, 0.8333, 0.3656], ["Si", 0.5, 1.0, 0.3656], ["Si", 0.6667, 0.3333, 0.3656], ["Si", 0.8333, 0.6667, 0.3656], ["Si", 0.8333, 0.1667, 0.3656], ["C", 0.1667, 0.6667, 0.3523], ["C", 0.3333, 0.0, 0.3523], ["C", 0.1667, 0.1667, 0.3523], ["C", 0.3333, 0.5, 0.3523], ["C", 0.5, 0.8333, 0.3523], ["C", 0.5, 0.3333, 0.3523], ["C", 0.6667, 0.6667, 0.3523], ["C", 0.8333, 0.0, 0.3523], ["C", 0.6667, 0.1667, 0.3523], ["C", 0.8333, 0.5, 0.3523], ["C", 0.0, 0.8333, 0.3523], ["C", 0.0, 0.3333, 0.3523], ["H", 0.1667, 0.6667, 0.3297], ["H", 0.3333, 0.0, 0.3297], ["H", 0.1667, 0.1667, 0.3297], ["H", 0.3333, 0.5, 0.3297], ["H", 0.5, 0.8333, 0.3297], ["H", 0.5, 0.3333, 0.3297], ["H", 0.6667, 0.6667, 0.3297], ["H", 0.8333, 0.0, 0.3297], ["H", 0.6667, 0.1667, 0.3297], ["H", 0.8333, 0.5, 0.3297], ["H", 0.0, 0.8333, 0.3297], ["H", 0.0, 0.3333, 0.3297], ["Si", 0.0014, 0.498, 0.001], ["Si", 0.1704, 0.8342, 0.9988], ["Si", 0.9993, 0.0017, 0.9989], ["Si", 0.1673, 0.3302, 0.0006], ["Si", 0.3339, 0.6646, 0.0076], ["Si", 0.3324, 0.1626, 0.9972], ["Si", 0.5021, 0.4978, 0.9984], ["Si", 0.6673, 0.8294, 0.9988], ["Si", 0.4984, 0.9987, 0.9975], ["Si", 0.6653, 0.3314, 0.9997], ["Si", 0.8354, 0.667, 0.9998], ["Si", 0.8331, 0.164, 0.9995], ["C", 0.167, 0.6658, 0.0136], ["C", 0.3348, 0.999, 0.0126], ["C", 0.1673, 0.1647, 0.0129], ["C", 0.335, 0.4979, 0.0134], ["C", 0.5014, 0.8328, 0.0124], ["C", 0.4986, 0.3309, 0.0125], ["C", 0.667, 0.6647, 0.0127], ["C", 0.8311, 0.9974, 0.0129], ["C", 0.6661, 0.164, 0.0123], ["C", 0.8346, 0.4992, 0.0132], ["C", 0.0024, 0.8345, 0.0124], ["C", 0.9998, 0.3308, 0.0133], ["Si", 0.1662, 0.6669, 0.054], ["Si", 0.3338, 0.0008, 0.0524], ["Si", 0.1667, 0.1656, 0.0527], ["Si", 0.3339, 0.4989, 0.0539], ["Si", 0.5011, 0.8344, 0.0534], ["Si", 0.4996, 0.3326, 0.0524], ["Si", 0.6671, 0.6663, 0.0527], ["Si", 0.8332, 0.9995, 0.0528], ["Si", 0.6661, 0.1662, 0.0525], ["Si", 0.833, 0.4996, 0.053], ["Si", 0.0007, 0.8343, 0.0525], ["Si", 0.9991, 0.332, 0.0532], ["C", 0.1667, 0.5, 0.0663], ["C", 0.3333, 0.8333, 0.0663], ["C", 0.1667, 1.0, 0.0663], ["C", 0.3333, 0.3333, 0.0663], ["C", 0.5, 0.6667, 0.0663], ["C", 0.5, 0.1667, 0.0663], ["C", 0.6667, 0.5, 0.0663], ["C", 0.8333, 0.8333, 0.0663], ["C", 0.6667, 1.0, 0.0663], ["C", 0.8333, 0.3333, 0.0663], ["C", 0.0, 0.6667, 0.0663], ["C", 0.0, 0.1667, 0.0663], ["Si", 0.1667, 0.5, 0.1062], ["Si", 0.3333, 0.8333, 0.1062], ["Si", 0.1667, 1.0, 0.1062], ["Si", 0.3333, 0.3333, 0.1062], ["Si", 0.5, 0.6667, 0.1062], ["Si", 0.5, 0.1667, 0.1062], ["Si", 0.6667, 0.5, 0.1062], ["Si", 0.8333, 0.8333, 0.1062], ["Si", 0.6667, 1.0, 0.1062], ["Si", 0.8333, 0.3333, 0.1062], ["Si", 0.0, 0.6667, 0.1062], ["Si", 0.0, 0.1667, 0.1062], ["C", 0.1667, 0.6667, 0.1195], ["C", 0.3333, 0.0, 0.1195], ["C", 0.1667, 0.1667, 0.1195], ["C", 0.3333, 0.5, 0.1195], ["C", 0.5, 0.8333, 0.1195], ["C", 0.5, 0.3333, 0.1195], ["C", 0.6667, 0.6667, 0.1195], ["C", 0.8333, 0.0, 0.1195], ["C", 0.6667, 0.1667, 0.1195], ["C", 0.8333, 0.5, 0.1195], ["C", 0.0, 0.8333, 0.1195], ["C", 0.0, 0.3333, 0.1195], ["Si", 0.1667, 0.6667, 0.1593], ["Si", 0.3333, 0.0, 0.1593], ["Si", 0.1667, 0.1667, 0.1593], ["Si", 0.3333, 0.5, 0.1593], ["Si", 0.5, 0.8333, 0.1593], ["Si", 0.5, 0.3333, 0.1593], ["Si", 0.6667, 0.6667, 0.1593], ["Si", 0.8333, 0.0, 0.1593], ["Si", 0.6667, 0.1667, 0.1593], ["Si", 0.8333, 0.5, 0.1593], ["Si", 0.0, 0.8333, 0.1593], ["Si", 0.0, 0.3333, 0.1593], ["C", 1.0, 0.5, 0.1725], ["C", 0.1667, 0.8333, 0.1725], ["C", 0.0, 0.0, 0.1725], ["C", 0.1667, 0.3333, 0.1725], ["C", 0.3333, 0.6667, 0.1725], ["C", 0.3333, 0.1667, 0.1725], ["C", 0.5, 0.5, 0.1725], ["C", 0.6667, 0.8333, 0.1725], ["C", 0.5, 1.0, 0.1725], ["C", 0.6667, 0.3333, 0.1725], ["C", 0.8333, 0.6667, 0.1725], ["C", 0.8333, 0.1667, 0.1725], ["Si", 1.0, 0.5, 0.2124], ["Si", 0.1667, 0.8333, 0.2124], ["Si", 0.0, 0.0, 0.2124], ["Si", 0.1667, 0.3333, 0.2124], ["Si", 0.3333, 0.6667, 0.2124], ["Si", 0.3333, 0.1667, 0.2124], ["Si", 0.5, 0.5, 0.2124], ["Si", 0.6667, 0.8333, 0.2124], ["Si", 0.5, 1.0, 0.2124], ["Si", 0.6667, 0.3333, 0.2124], ["Si", 0.8333, 0.6667, 0.2124], ["Si", 0.8333, 0.1667, 0.2124], ["C", 0.1667, 0.6667, 0.2257], ["C", 0.3333, 0.0, 0.2257], ["C", 0.1667, 0.1667, 0.2257], ["C", 0.3333, 0.5, 0.2257], ["C", 0.5, 0.8333, 0.2257], ["C", 0.5, 0.3333, 0.2257], ["C", 0.6667, 0.6667, 0.2257], ["C", 0.8333, 0.0, 0.2257], ["C", 0.6667, 0.1667, 0.2257], ["C", 0.8333, 0.5, 0.2257], ["C", 0.0, 0.8333, 0.2257], ["C", 0.0, 0.3333, 0.2257], ["H", 0.1667, 0.6667, 0.2483], ["H", 0.3333, 0.0, 0.2483], ["H", 0.1667, 0.1667, 0.2483], ["H", 0.3333, 0.5, 0.2483], ["H", 0.5, 0.8333, 0.2483], ["H", 0.5, 0.3333, 0.2483], ["H", 0.6667, 0.6667, 0.2483], ["H", 0.8333, 0.0, 0.2483], ["H", 0.6667, 0.1667, 0.2483], ["H", 0.8333, 0.5, 0.2483], ["H", 0.0, 0.8333, 0.2483], ["H", 0.0, 0.3333, 0.2483], ["Sc", 0.5086, 0.1642, 0.8573], ["Ca", 0.6141, 0.6509, 0.765], ["O", 0.6755, 0.3335, 0.6103], ["O", 0.7739, 0.5531, 0.9111], ["O", 0.5213, 0.1841, 0.7731], ["O", 0.5903, 0.8042, 0.7349], ["O", 0.9574, 0.167, 0.8447], ["O", 0.3373, 0.6746, 0.6139], ["Sc", 0.9405, 0.3388, 0.6428], ["Sc", 0.1953, 0.9157, 0.6986], ["O", 0.294, 0.5135, 0.7174], ["Ca", 0.773, 0.4733, 0.8289], ["O", 0.4194, 0.9611, 0.847], ["Sc", 0.8313, 0.0171, 0.6398], ["O", 0.8471, 0.8559, 0.9129], ["O", 0.0372, 0.7326, 0.6774], ["Ca", 0.3303, 0.3266, 0.9357], ["O", 0.0357, 0.2203, 0.7284], ["O", 0.1088, 0.8078, 0.897], ["Sc", 0.1408, 0.3495, 0.6939], ["O", 0.4936, 0.498, 0.9646], ["Sc", 0.5493, 0.9368, 0.8784], ["Ca", 0.4935, 0.4871, 0.7013], ["Sc", 0.337, 0.117, 0.749], ["O", 0.3805, 0.7654, 0.897], ["O", 0.9755, 0.183, 0.6639], ["O", 0.6716, 0.3358, 0.9653], ["Ca", 0.6427, 0.6437, 0.9301], ["O", 0.1628, 0.8475, 0.6137], ["O", 0.4768, 0.1861, 0.6649], ["Ca", 0.8544, 0.9356, 0.869], ["O", 0.8373, 0.6638, 0.9653], ["O", 0.7954, 0.3476, 0.6685], ["O", 0.3266, 0.1569, 0.9634], ["O", 0.6682, 0.4831, 0.7884], ["O", 0.0571, 0.3258, 0.7818], ["O", 0.9723, 0.554, 0.8576], ["O", 0.6648, 0.8416, 0.6136], ["Sc", 0.8099, 0.978, 0.9391], ["Sc", 0.6655, 0.6718, 0.6415], ["Ca", 0.7974, 0.9699, 0.7054], ["O", 0.4896, 0.6716, 0.6621], ["O", 0.4357, 0.3242, 0.7381], ["Sc", 0.996, 0.8364, 0.6436], ["O", 0.247, 0.1775, 0.7832], ["Ca", 0.6017, 0.1191, 0.6916], ["O", 0.6699, 0.5346, 0.6684], ["O", 0.3359, 0.1689, 0.6118], ["O", 0.6658, 0.9812, 0.666], ["O", 0.789, 0.0733, 0.7827], ["Ca", 0.5299, 0.5697, 0.8481], ["Sc", 0.324, 0.502, 0.6403], ["O", 0.839, 0.1722, 0.6126], ["Sc", 0.8348, 0.4912, 0.9438], ["Ca", 0.0183, 0.8488, 0.9382], ["O", 0.8685, 0.3553, 0.9194], ["Ca", 0.0241, 0.0785, 0.7664], ["O", 0.5001, 0.5117, 0.6144], ["Sc", 0.5021, 0.8493, 0.6405], ["O", 0.8348, 0.8506, 0.6616], ["O", 0.502, 0.3358, 0.8391], ["Ca", 0.8517, 0.5481, 0.7], ["O", 0.8339, 0.6813, 0.6146], ["O", 0.6964, 0.5693, 0.7302], ["Ca", 0.3252, 0.8996, 0.9276], ["O", 0.8505, 0.4141, 0.7401], ["Sc", 0.6354, 0.3582, 0.6482], ["O", 0.3814, 0.9686, 0.723], ["Sc", 0.4555, 0.3221, 0.7979], ["O", 0.3019, 0.359, 0.6702], ["O", 0.8419, 0.1653, 0.9643], ["O", 0.1741, 0.8227, 0.9651], ["Sc", 0.0179, 0.3439, 0.9429], ["O", 0.1714, 0.3509, 0.6125], ["Ca", 0.1723, 0.1812, 0.6405], ["O", 0.7271, 0.0282, 0.9054], ["O", 0.7338, 0.1165, 0.7264], ["O", 0.7173, 0.2353, 0.8449], ["O", 0.9907, 0.9977, 0.6138], ["O", 0.1755, 0.0012, 0.6621], ["Sc", 0.3033, 0.5473, 0.8929], ["O", 0.4913, 0.9946, 0.6125], ["Ca", 0.2183, 0.7431, 0.859], ["Sc", 0.8967, 0.2627, 0.7519], ["O", 0.9865, 0.0052, 0.9646], ["O", 0.4124, 0.4868, 0.7969], ["O", 0.7803, 0.6846, 0.8525], ["O", 0.1365, 0.3677, 0.9094], ["O", 0.3538, 0.8647, 0.6647], ["Ca", 0.1541, 0.6737, 0.6432], ["O", 0.4618, 0.5132, 0.8982], ["O", 0.1347, 0.4803, 0.6629], ["O", 0.9965, 0.4988, 0.6131], ["O", 0.0103, 0.5017, 0.9664], ["O", 0.4967, 0.0918, 0.897], ["Ca", 0.1691, 0.3523, 0.8217], ["O", 0.1737, 0.34, 0.9666], ["O", 0.2712, 0.541, 0.8527], ["O", 0.6647, 0.8261, 0.9644], ["O", 0.1316, 0.9899, 0.7307], ["Ca", 0.4061, 0.7466, 0.7052], ["Sc", 0.3529, 0.0302, 0.6387], ["Ca", 0.2599, 0.3932, 0.7574], ["O", 0.663, 0.9112, 0.8466], ["Ca", 0.9324, 0.3329, 0.8753], ["O", 0.4986, 0.9909, 0.9636], ["Sc", 0.7724, 0.0978, 0.8242], ["Ca", 0.5734, 0.9902, 0.7578], ["Sc", 0.6621, 0.3922, 0.7519], ["Sc", 0.9079, 0.6665, 0.8814], ["Ca", 0.6517, 0.164, 0.933]]}, "structure_after_r2scan": {"lattice_angstrom": [[9.228, 5.328, 0.0], [-9.228, 5.328, 0.0], [0.0, 0.0, 47.412]], "sites_fractional": [["Si", 0.9983, 0.5005, 0.578], ["Si", 0.1664, 0.8369, 0.5785], ["Si", 0.9986, 0.9999, 0.5786], ["Si", 0.166, 0.3372, 0.578], ["Si", 0.3336, 0.6684, 0.5786], ["Si", 0.3365, 0.1691, 0.5779], ["Si", 0.4997, 0.501, 0.5788], ["Si", 0.6661, 0.8348, 0.5782], ["Si", 0.4999, 0.0005, 0.5778], ["Si", 0.6677, 0.3341, 0.5768], ["Si", 0.8339, 0.6679, 0.579], ["Si", 0.8332, 0.1683, 0.5777], ["C", 0.1671, 0.6691, 0.5657], ["C", 0.3337, 0.0011, 0.5648], ["C", 0.1665, 0.1681, 0.5658], ["C", 0.334, 0.5022, 0.5651], ["C", 0.5, 0.8337, 0.565], ["C", 0.5005, 0.3361, 0.5647], ["C", 0.6669, 0.6679, 0.5657], ["C", 0.833, 0.0006, 0.5651], ["C", 0.6663, 0.1659, 0.5644], ["C", 0.834, 0.5031, 0.5647], ["C", 0.9995, 0.8345, 0.5652], ["C", 0.9993, 0.3346, 0.5645], ["Si", 0.1669, 0.6672, 0.5254], ["Si", 0.3333, 0.0, 0.525], ["Si", 0.1664, 0.1667, 0.5254], ["Si", 0.3335, 0.5004, 0.5252], ["Si", 0.4999, 0.8331, 0.5251], ["Si", 0.4998, 0.334, 0.525], ["Si", 0.6667, 0.6666, 0.5254], ["Si", 0.8332, 0.9999, 0.5251], ["Si", 0.6665, 0.1661, 0.5248], ["Si", 0.8336, 0.501, 0.525], ["Si", 0.9997, 0.8333, 0.5252], ["Si", 0.9997, 0.3334, 0.5249], ["C", 0.1667, 0.5, 0.5117], ["C", 0.3333, 0.8333, 0.5117], ["C", 0.1667, 1.0, 0.5117], ["C", 0.3333, 0.3333, 0.5117], ["C", 0.5, 0.6667, 0.5117], ["C", 0.5, 0.1667, 0.5117], ["C", 0.6667, 0.5, 0.5117], ["C", 0.8333, 0.8333, 0.5117], ["C", 0.6667, 1.0, 0.5117], ["C", 0.8333, 0.3333, 0.5117], ["C", 0.0, 0.6667, 0.5117], ["C", 0.0, 0.1667, 0.5117], ["Si", 0.1667, 0.5, 0.4718], ["Si", 0.3333, 0.8333, 0.4718], ["Si", 0.1667, 1.0, 0.4718], ["Si", 0.3333, 0.3333, 0.4718], ["Si", 0.5, 0.6667, 0.4718], ["Si", 0.5, 0.1667, 0.4718], ["Si", 0.6667, 0.5, 0.4718], ["Si", 0.8333, 0.8333, 0.4718], ["Si", 0.6667, 1.0, 0.4718], ["Si", 0.8333, 0.3333, 0.4718], ["Si", 0.0, 0.6667, 0.4718], ["Si", 0.0, 0.1667, 0.4718], ["C", 0.1667, 0.6667, 0.4585], ["C", 0.3333, 0.0, 0.4585], ["C", 0.1667, 0.1667, 0.4585], ["C", 0.3333, 0.5, 0.4585], ["C", 0.5, 0.8333, 0.4585], ["C", 0.5, 0.3333, 0.4585], ["C", 0.6667, 0.6667, 0.4585], ["C", 0.8333, 0.0, 0.4585], ["C", 0.6667, 0.1667, 0.4585], ["C", 0.8333, 0.5, 0.4585], ["C", 0.0, 0.8333, 0.4585], ["C", 0.0, 0.3333, 0.4585], ["Si", 0.1667, 0.6667, 0.4187], ["Si", 0.3333, 0.0, 0.4187], ["Si", 0.1667, 0.1667, 0.4187], ["Si", 0.3333, 0.5, 0.4187], ["Si", 0.5, 0.8333, 0.4187], ["Si", 0.5, 0.3333, 0.4187], ["Si", 0.6667, 0.6667, 0.4187], ["Si", 0.8333, 0.0, 0.4187], ["Si", 0.6667, 0.1667, 0.4187], ["Si", 0.8333, 0.5, 0.4187], ["Si", 0.0, 0.8333, 0.4187], ["Si", 0.0, 0.3333, 0.4187], ["C", 1.0, 0.5, 0.4055], ["C", 0.1667, 0.8333, 0.4055], ["C", 0.0, 0.0, 0.4055], ["C", 0.1667, 0.3333, 0.4055], ["C", 0.3333, 0.6667, 0.4055], ["C", 0.3333, 0.1667, 0.4055], ["C", 0.5, 0.5, 0.4055], ["C", 0.6667, 0.8333, 0.4055], ["C", 0.5, 1.0, 0.4055], ["C", 0.6667, 0.3333, 0.4055], ["C", 0.8333, 0.6667, 0.4055], ["C", 0.8333, 0.1667, 0.4055], ["Si", 1.0, 0.5, 0.3656], ["Si", 0.1667, 0.8333, 0.3656], ["Si", 0.0, 0.0, 0.3656], ["Si", 0.1667, 0.3333, 0.3656], ["Si", 0.3333, 0.6667, 0.3656], ["Si", 0.3333, 0.1667, 0.3656], ["Si", 0.5, 0.5, 0.3656], ["Si", 0.6667, 0.8333, 0.3656], ["Si", 0.5, 1.0, 0.3656], ["Si", 0.6667, 0.3333, 0.3656], ["Si", 0.8333, 0.6667, 0.3656], ["Si", 0.8333, 0.1667, 0.3656], ["C", 0.1667, 0.6667, 0.3523], ["C", 0.3333, 0.0, 0.3523], ["C", 0.1667, 0.1667, 0.3523], ["C", 0.3333, 0.5, 0.3523], ["C", 0.5, 0.8333, 0.3523], ["C", 0.5, 0.3333, 0.3523], ["C", 0.6667, 0.6667, 0.3523], ["C", 0.8333, 0.0, 0.3523], ["C", 0.6667, 0.1667, 0.3523], ["C", 0.8333, 0.5, 0.3523], ["C", 0.0, 0.8333, 0.3523], ["C", 0.0, 0.3333, 0.3523], ["H", 0.1667, 0.6667, 0.3297], ["H", 0.3333, 0.0, 0.3297], ["H", 0.1667, 0.1667, 0.3297], ["H", 0.3333, 0.5, 0.3297], ["H", 0.5, 0.8333, 0.3297], ["H", 0.5, 0.3333, 0.3297], ["H", 0.6667, 0.6667, 0.3297], ["H", 0.8333, 0.0, 0.3297], ["H", 0.6667, 0.1667, 0.3297], ["H", 0.8333, 0.5, 0.3297], ["H", 0.0, 0.8333, 0.3297], ["H", 0.0, 0.3333, 0.3297], ["Si", 0.0006, 0.4986, 0.001], ["Si", 0.1688, 0.8339, 0.999], ["Si", 0.9982, 0.0019, 0.999], ["Si", 0.1663, 0.3308, 0.0007], ["Si", 0.333, 0.6648, 0.0076], ["Si", 0.331, 0.1623, 0.9972], ["Si", 0.5005, 0.4978, 0.9987], ["Si", 0.6655, 0.8287, 0.9991], ["Si", 0.4967, 0.9978, 0.9979], ["Si", 0.6641, 0.3316, 0.9998], ["Si", 0.8339, 0.6671, 0.9998], ["Si", 0.8317, 0.1636, 0.9996], ["C", 0.1662, 0.6659, 0.0137], ["C", 0.3334, 0.9988, 0.0126], ["C", 0.1664, 0.165, 0.0128], ["C", 0.3339, 0.4982, 0.0135], ["C", 0.5005, 0.8327, 0.0127], ["C", 0.4974, 0.3307, 0.0124], ["C", 0.6659, 0.6644, 0.0128], ["C", 0.8301, 0.9974, 0.0129], ["C", 0.6651, 0.1642, 0.0123], ["C", 0.8335, 0.4994, 0.0131], ["C", 0.0011, 0.8346, 0.0123], ["C", 0.9988, 0.3309, 0.0133], ["Si", 0.1661, 0.6668, 0.054], ["Si", 0.3334, 0.0007, 0.0523], ["Si", 0.1665, 0.1656, 0.0525], ["Si", 0.3337, 0.4991, 0.0539], ["Si", 0.5008, 0.8341, 0.0535], ["Si", 0.4994, 0.3325, 0.0523], ["Si", 0.6669, 0.6661, 0.0527], ["Si", 0.8329, 0.9993, 0.0527], ["Si", 0.6659, 0.1662, 0.0524], ["Si", 0.8328, 0.4995, 0.0529], ["Si", 0.0005, 0.8344, 0.0524], ["Si", 0.9989, 0.332, 0.0531], ["C", 0.1667, 0.5, 0.0663], ["C", 0.3333, 0.8333, 0.0663], ["C", 0.1667, 1.0, 0.0663], ["C", 0.3333, 0.3333, 0.0663], ["C", 0.5, 0.6667, 0.0663], ["C", 0.5, 0.1667, 0.0663], ["C", 0.6667, 0.5, 0.0663], ["C", 0.8333, 0.8333, 0.0663], ["C", 0.6667, 1.0, 0.0663], ["C", 0.8333, 0.3333, 0.0663], ["C", 0.0, 0.6667, 0.0663], ["C", 0.0, 0.1667, 0.0663], ["Si", 0.1667, 0.5, 0.1062], ["Si", 0.3333, 0.8333, 0.1062], ["Si", 0.1667, 1.0, 0.1062], ["Si", 0.3333, 0.3333, 0.1062], ["Si", 0.5, 0.6667, 0.1062], ["Si", 0.5, 0.1667, 0.1062], ["Si", 0.6667, 0.5, 0.1062], ["Si", 0.8333, 0.8333, 0.1062], ["Si", 0.6667, 1.0, 0.1062], ["Si", 0.8333, 0.3333, 0.1062], ["Si", 0.0, 0.6667, 0.1062], ["Si", 0.0, 0.1667, 0.1062], ["C", 0.1667, 0.6667, 0.1195], ["C", 0.3333, 0.0, 0.1195], ["C", 0.1667, 0.1667, 0.1195], ["C", 0.3333, 0.5, 0.1195], ["C", 0.5, 0.8333, 0.1195], ["C", 0.5, 0.3333, 0.1195], ["C", 0.6667, 0.6667, 0.1195], ["C", 0.8333, 0.0, 0.1195], ["C", 0.6667, 0.1667, 0.1195], ["C", 0.8333, 0.5, 0.1195], ["C", 0.0, 0.8333, 0.1195], ["C", 0.0, 0.3333, 0.1195], ["Si", 0.1667, 0.6667, 0.1593], ["Si", 0.3333, 0.0, 0.1593], ["Si", 0.1667, 0.1667, 0.1593], ["Si", 0.3333, 0.5, 0.1593], ["Si", 0.5, 0.8333, 0.1593], ["Si", 0.5, 0.3333, 0.1593], ["Si", 0.6667, 0.6667, 0.1593], ["Si", 0.8333, 0.0, 0.1593], ["Si", 0.6667, 0.1667, 0.1593], ["Si", 0.8333, 0.5, 0.1593], ["Si", 0.0, 0.8333, 0.1593], ["Si", 0.0, 0.3333, 0.1593], ["C", 1.0, 0.5, 0.1725], ["C", 0.1667, 0.8333, 0.1725], ["C", 0.0, 0.0, 0.1725], ["C", 0.1667, 0.3333, 0.1725], ["C", 0.3333, 0.6667, 0.1725], ["C", 0.3333, 0.1667, 0.1725], ["C", 0.5, 0.5, 0.1725], ["C", 0.6667, 0.8333, 0.1725], ["C", 0.5, 1.0, 0.1725], ["C", 0.6667, 0.3333, 0.1725], ["C", 0.8333, 0.6667, 0.1725], ["C", 0.8333, 0.1667, 0.1725], ["Si", 1.0, 0.5, 0.2124], ["Si", 0.1667, 0.8333, 0.2124], ["Si", 0.0, 0.0, 0.2124], ["Si", 0.1667, 0.3333, 0.2124], ["Si", 0.3333, 0.6667, 0.2124], ["Si", 0.3333, 0.1667, 0.2124], ["Si", 0.5, 0.5, 0.2124], ["Si", 0.6667, 0.8333, 0.2124], ["Si", 0.5, 1.0, 0.2124], ["Si", 0.6667, 0.3333, 0.2124], ["Si", 0.8333, 0.6667, 0.2124], ["Si", 0.8333, 0.1667, 0.2124], ["C", 0.1667, 0.6667, 0.2257], ["C", 0.3333, 0.0, 0.2257], ["C", 0.1667, 0.1667, 0.2257], ["C", 0.3333, 0.5, 0.2257], ["C", 0.5, 0.8333, 0.2257], ["C", 0.5, 0.3333, 0.2257], ["C", 0.6667, 0.6667, 0.2257], ["C", 0.8333, 0.0, 0.2257], ["C", 0.6667, 0.1667, 0.2257], ["C", 0.8333, 0.5, 0.2257], ["C", 0.0, 0.8333, 0.2257], ["C", 0.0, 0.3333, 0.2257], ["H", 0.1667, 0.6667, 0.2483], ["H", 0.3333, 0.0, 0.2483], ["H", 0.1667, 0.1667, 0.2483], ["H", 0.3333, 0.5, 0.2483], ["H", 0.5, 0.8333, 0.2483], ["H", 0.5, 0.3333, 0.2483], ["H", 0.6667, 0.6667, 0.2483], ["H", 0.8333, 0.0, 0.2483], ["H", 0.6667, 0.1667, 0.2483], ["H", 0.8333, 0.5, 0.2483], ["H", 0.0, 0.8333, 0.2483], ["H", 0.0, 0.3333, 0.2483], ["Sc", 0.4991, 0.1675, 0.8593], ["Ca", 0.5981, 0.633, 0.7671], ["O", 0.6717, 0.33, 0.6102], ["O", 0.7729, 0.5553, 0.9111], ["O", 0.5112, 0.1748, 0.7724], ["O", 0.5578, 0.7697, 0.7363], ["O", 0.947, 0.178, 0.8451], ["O", 0.3389, 0.6716, 0.6139], ["Sc", 0.9548, 0.339, 0.6407], ["Sc", 0.2033, 0.9068, 0.696], ["O", 0.2886, 0.5032, 0.7165], ["Ca", 0.7623, 0.4755, 0.8298], ["O", 0.4097, 0.9658, 0.8485], ["Sc", 0.8325, 0.0139, 0.6402], ["O", 0.8445, 0.8551, 0.9125], ["O", 0.0374, 0.7281, 0.6764], ["Ca", 0.3275, 0.3274, 0.9364], ["O", 0.0502, 0.2293, 0.7303], ["O", 0.1037, 0.8146, 0.8969], ["Sc", 0.1411, 0.3398, 0.6931], ["O", 0.4905, 0.4975, 0.9648], ["Sc", 0.5408, 0.9399, 0.8794], ["Ca", 0.4908, 0.4858, 0.701], ["Sc", 0.3387, 0.1073, 0.7467], ["O", 0.3708, 0.768, 0.8978], ["O", 0.9825, 0.1839, 0.6626], ["O", 0.6701, 0.3365, 0.9653], ["Ca", 0.6401, 0.6424, 0.9308], ["O", 0.1637, 0.8454, 0.6134], ["O", 0.4978, 0.1712, 0.6667], ["Ca", 0.8444, 0.9462, 0.8698], ["O", 0.8344, 0.6643, 0.9653], ["O", 0.8139, 0.3561, 0.6666], ["O", 0.3239, 0.1554, 0.9632], ["O", 0.6537, 0.4681, 0.7886], ["O", 0.0484, 0.3602, 0.781], ["O", 0.9654, 0.5611, 0.8581], ["O", 0.6649, 0.838, 0.6137], ["Sc", 0.8065, 0.9762, 0.9396], ["Sc", 0.6666, 0.6634, 0.6402], ["Ca", 0.7399, 0.8845, 0.7035], ["O", 0.4953, 0.6694, 0.6629], ["O", 0.44, 0.3156, 0.7349], ["Sc", 0.9989, 0.8345, 0.6426], ["O", 0.237, 0.166, 0.7786], ["Ca", 0.6676, 0.1532, 0.6939], ["O", 0.6673, 0.5261, 0.6683], ["O", 0.3428, 0.1679, 0.6123], ["O", 0.6668, 0.9767, 0.6662], ["O", 0.773, 0.0878, 0.7841], ["Ca", 0.5128, 0.5583, 0.8489], ["Sc", 0.3272, 0.4999, 0.6402], ["O", 0.8393, 0.1675, 0.6124], ["Sc", 0.833, 0.4921, 0.9439], ["Ca", 0.0154, 0.8499, 0.9387], ["O", 0.8628, 0.3528, 0.9201], ["Ca", 0.0245, 0.0485, 0.7573], ["O", 0.499, 0.5089, 0.6139], ["Sc", 0.5026, 0.8453, 0.641], ["O", 0.8331, 0.8416, 0.6609], ["O", 0.4824, 0.3274, 0.8394], ["Ca", 0.8488, 0.5447, 0.6989], ["O", 0.8352, 0.6777, 0.6141], ["O", 0.701, 0.5739, 0.731], ["Ca", 0.3225, 0.9078, 0.9286], ["O", 0.7988, 0.3539, 0.7319], ["Sc", 0.6402, 0.3496, 0.6486], ["O", 0.378, 0.9517, 0.724], ["Sc", 0.4389, 0.3065, 0.7978], ["O", 0.3056, 0.3532, 0.6694], ["O", 0.8397, 0.1638, 0.9643], ["O", 0.1697, 0.8207, 0.9652], ["Sc", 0.0143, 0.3439, 0.9433], ["O", 0.1683, 0.3493, 0.6126], ["Ca", 0.1749, 0.1776, 0.6393], ["O", 0.7214, 0.0258, 0.9059], ["O", 0.7516, 0.0681, 0.7268], ["O", 0.7068, 0.2423, 0.8468], ["O", 0.9907, 0.994, 0.6137], ["O", 0.181, 0.0002, 0.6613], ["Sc", 0.2989, 0.5512, 0.8936], ["O", 0.4925, 0.9893, 0.6125], ["Ca", 0.2111, 0.7474, 0.8602], ["Sc", 0.889, 0.2456, 0.7524], ["O", 0.9845, 0.0056, 0.9646], ["O", 0.3964, 0.4716, 0.7967], ["O", 0.767, 0.6828, 0.8521], ["O", 0.1309, 0.3711, 0.9093], ["O", 0.3458, 0.8525, 0.6644], ["Ca", 0.1527, 0.6687, 0.6419], ["O", 0.4572, 0.5161, 0.8988], ["O", 0.1447, 0.4812, 0.6626], ["O", 0.9974, 0.4975, 0.6122], ["O", 0.0086, 0.5026, 0.9663], ["O", 0.4929, 0.0954, 0.8987], ["Ca", 0.1515, 0.3644, 0.821], ["O", 0.1723, 0.3412, 0.9666], ["O", 0.2712, 0.5462, 0.8532], ["O", 0.662, 0.8245, 0.9645], ["O", 0.1321, 0.9753, 0.7281], ["Ca", 0.3819, 0.7326, 0.7056], ["Sc", 0.3627, 0.0303, 0.6393], ["Ca", 0.2432, 0.3884, 0.7573], ["O", 0.6547, 0.92, 0.8473], ["Ca", 0.9236, 0.3396, 0.8759], ["O", 0.496, 0.9884, 0.964], ["Sc", 0.7594, 0.1064, 0.8252], ["Ca", 0.5681, 0.976, 0.7566], ["Sc", 0.6466, 0.3809, 0.7506], ["Sc", 0.9004, 0.6769, 0.8814], ["Ca", 0.6494, 0.1623, 0.9344]]}, "definitions": "The barrier for holes is the channel's valence edge less the insulator's, and that for electrons is the insulator's conduction edge less the channel's. By our own rule, the glass's valence edge passes over one filled level for every 20 anions, which in oxides usually puts it 0.2 to 0.7 eV under the highest, and with nitrogen can put it further. Its conduction edge passes over up to as many empty levels that are spread over fewer than ten atoms.", "run_times": ["r²SCAN and HSE06 on the channel's crystal (8 atoms): 8 s on 16 vCPUs (Intel Xeon).", "melt, quench and vibrations of the glass with PET-MAD, 6 runs (108 atoms): 1,427 to 1,481 s each on 4 vCPUs (Intel Xeon).", "r²SCAN relaxation of the glass in the DFT code, 6 runs (108 atoms): 115 to 456 s each on 16 vCPUs (AMD EPYC).", "levels of the glass in the DFT code, once with HSE06 and twice with dielectric-dependent PBE0, 6 runs (108 atoms): 247 to 586 s each on 16 vCPUs (AMD EPYC, Intel Xeon).", "melt and quench of the insulator on the channel with PET-MAD, 10 runs (279 atoms): 762 to 2,380 s each on 16 vCPUs (AMD EPYC, Intel Xeon).", "r²SCAN relaxation of the stack in the DFT code, 10 runs (375 atoms): 216 to 611 s each on 16 vCPUs (AMD EPYC, Intel Xeon)."]}